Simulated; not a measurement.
{"formula": "Ag2ZnAlF7", "space_group": "Imma", "property": "Seebeck coefficient against doping and temperature", "of": {"carriers": "holes"}, "method": {"name": "Boltzmann equation at a constant relaxation time, on r²SCAN's bands with spin–orbit coupling", "program": "The DFT code and BoltzTraP2 26.3.1"}, "notes": ["BoltzTraP2 interpolated the bands from 89 k-points that symmetry leaves distinct, and misses further points near the edges by about 1 meV.", "Each mass is that of one parabolic band with as many holes and the same conductivity or Seebeck coefficient.", "The values without an axis are for grains of all orientations side by side.", "While one sign of carrier conducts, the coefficient depends on how the relaxation time changes with energy, and not on its length. The second set of values has scattering in proportion to the density of states, which in doped crystals missed measurements by more, nearly always falling short, and sometimes had the wrong sign.", "Doping only moves the Fermi level in the static crystal's bands, which is crude at 10²¹ per cm³. Phonon drag and polarons are left out, and whether the crystal can be so doped or so heated isn't calculated.", "The remaining notes are on the crystal's structure and ground state.", "r²SCAN puts Cu's and Ag's filled d levels too high, so such a compound's gap is typically 1 to 2 eV too narrow, and can close."], "caution": "Some of these results are doubtful; see the notes after them.", "values": {"net_doping_per_cm3": [1e+18, 1e+19, 1e+20, 1e+21], "seebeck_coefficient_microvolt_per_K": {"300 K": [809, 610, 412, 214], "600 K": [839, 640, 442, 241], "900 K": [851, 653, 454, 253]}, "seebeck_coefficient_with_scattering_by_density_of_states_microvolt_per_K": {"300 K": [813, 615, 417, 227], "600 K": [859, 661, 462, 263], "900 K": [866, 667, 469, 267]}, "seebeck_coefficient_by_axis_microvolt_per_K": {"a": {"300 K": [832, 634, 435, 240], "600 K": [854, 656, 457, 255], "900 K": [861, 663, 464, 262]}, "b": {"300 K": [787, 588, 390, 188], "600 K": [818, 619, 421, 219], "900 K": [837, 638, 440, 238]}, "c": {"300 K": [846, 648, 450, 255], "600 K": [864, 665, 467, 265], "900 K": [862, 664, 465, 262]}}, "conductivity_over_relaxation_time_1e18_per_ohm_m_s": {"300 K": [0.00083, 0.0083, 0.082, 0.75], "600 K": [0.00052, 0.0052, 0.052, 0.5], "900 K": [0.00039, 0.0039, 0.039, 0.38]}, "conductivity_over_relaxation_time_by_axis_1e18_per_ohm_m_s": {"a": {"300 K": [0.00099, 0.0099, 0.098, 0.93], "600 K": [0.00073, 0.0073, 0.073, 0.71], "900 K": [0.00059, 0.0059, 0.058, 0.57]}, "b": {"300 K": [0.0013, 0.013, 0.13, 1.2], "600 K": [0.0007, 0.007, 0.069, 0.64], "900 K": [0.00048, 0.0048, 0.048, 0.45]}, "c": {"300 K": [0.00017, 0.0017, 0.017, 0.16], "600 K": [0.00014, 0.0014, 0.014, 0.14], "900 K": [0.00012, 0.0012, 0.012, 0.11]}}, "fermi_level_below_the_valence_band_top_eV": {"300 K": [-0.2, -0.14, -0.08, -0.02], "600 K": [-0.44, -0.32, -0.21, -0.08], "900 K": [-0.69, -0.51, -0.33, -0.15]}, "conductivity_mass_in_electron_masses": {"300 K": [34, 34, 34, 37], "600 K": [54, 54, 54, 57], "900 K": [71, 71, 72, 75]}, "seebeck_mass_in_electron_masses": {"300 K": [12, 12, 11, 11], "600 K": [7.3, 7.3, 7.2, 6.8], "900 K": [5.3, 5.3, 5.3, 5.0]}, "highest_power_factor_over_relaxation_time_1e10_W_per_m_K2_s": {"300 K": 3.5, "600 K": 2.9, "900 K": 2.4}, "doping_at_that_power_factor_per_cm3": {"300 K": 1e+21, "600 K": 1e+21, "900 K": 1e+21}, "seebeck_coefficient_at_that_power_factor_microvolt_per_K": {"300 K": 214, "600 K": 241, "900 K": 253}, "gap_of_these_bands_eV": 2.2}, "structure": {"cell": {"a": 7.204, "b": 10.119, "c": 7.611}, "sites": [["Ag", "4a", 0, 0, 0], ["Ag", "4c", 0.25, 0.25, 0.25], ["Zn", "4d", 0.25, 0.25, 0.75], ["Al", "4b", 0, 0, 0.5], ["F", "4e", 0, 0.25, 0.8639], ["F", "8h", 0, 0.0868, 0.2893], ["F", "16j", 0.1801, 0.1105, 0.5718]], "relaxed_in": "r²SCAN", "starting_structure": "a calculated one from the Materials Cloud three-dimensional crystals database, as copied in the data set Massive Atomic Diversity"}, "ground_state": {"method": "r²SCAN", "program": "dft", "energy_above_hull_meV_per_atom": 1, "magnetic_order": "none"}, "notes_on_the_results": {"notes": ["The holes are so heavy that they may hop rather than move in bands, which the calculation assumes.", "The bands have a gap of 2.20 eV, against a gap of 2.26 eV without spin–orbit coupling.", "Within 0.3 eV of their top, the valence bands have maxima at the zone-boundary point k = (0.5, 0, 0.5) (one valley) and at the zone-boundary point k = (0.5, 0.5, 0) (one valley, 0.05 eV lower). Here k is in the reciprocal axes of the conventional cell. Valleys with a barrier of under 15 meV between them count as one.", "The highest power factor is sought among the dopings of 10¹⁷ to 10²¹ per cm³ that give the coefficient the carriers' own sign, and leave the Fermi level within 0.5 eV of the gap. At 300, 600 and 900 K it is still rising at one of those limits."], "on_the_method": {"known_error": "In our only tests with gaps over 1 eV in r²SCAN, on three oxides and TiCoSb, whose gaps reach 2.2 eV, it fell short of all 14 measured coefficients, typically by a third."}}, "run_times": {"this_property": ["r²SCAN+SOC single point with band energies, 3 runs (22 atoms, 45 k-points): from 23 s (bands at 31 k-points) to 40 s (bands at 71 k-points) on 16 vCPUs (AMD EPYC), summing to 90 s.", "BoltzTraP2, band interpolation and Boltzmann transport (22 atoms, 17 bands, 89 irreducible k-points): 7 s on 4 vCPUs (AMD EPYC).", "BoltzTraP2, band interpolation and search for valleys (22 atoms, 17 bands, 89 irreducible k-points): 2 s on 4 vCPUs (AMD EPYC).", "Together these used 25 vCPU-minutes."]}}